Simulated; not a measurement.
{"formula": "As2O5", "space_group": "P2_12_12_1", "property": "point defect", "of": {"defect": "F on O's site", "site": ["O", "4a", 0.0965, 0.3161, 0.5408]}, "method": {"name": "DD-RSH-CAM supercell at one k-point, with the atoms held where r²SCAN left them after a search in PBEsol, and corrected for its size", "program": "VASP 6.6.1, with our DFT code for the band gap and the permittivities, and pydefect 0.10.1 for the correction", "known_error": "Seventeen donors' levels were 0.19 eV from measured ones on average, but the six deeper than 0.1 eV were 0.4 off and the worst 1.7."}, "notes": ["Only the nearest neighbours are listed, so longer bonds may be left out.", "In our tests on nine oxides of Zn, Cd or main-group metals, DD-RSH-CAM's gap was always wider than the measured one, by 0.7 eV on average. So this gap may be too wide, and levels may lie nearer one edge or both than is given.", "The remaining notes are on the crystal's structure and ground state.", "The gap in r²SCAN is typically 20 to 30% too narrow, by our tests."], "caution": "Some of these results are doubtful; see the notes after them.", "structure": {"cell": {"a": 4.643, "b": 8.49, "c": 8.692}, "sites": [["As", "4a", 0.1156, 0.0326, 0.284], ["As", "4a", 0.1221, 0.6528, 0.902], ["O", "4a", 0.0492, 0.0049, 0.4748], ["O", "4a", 0.0965, 0.3161, 0.5408], ["O", "4a", 0.1392, 0.1088, 0.7538], ["O", "4a", 0.1755, 0.52, 0.3306], ["O", "4a", 0.2109, 0.2233, 0.2525]], "relaxed_in": "r²SCAN", "starting_structure": "a measured one from the Crystallography Open Database"}, "values": {"host_band_gap_eV": 5.91, "stable_charges": [1, -1], "further_charges_may_be_stable": true, "transition_levels": [{"charges": "+1/-1", "above_valence_band_eV": 5.21, "below_conduction_band_eV": 0.7}]}, "ground_state": {"method": "r²SCAN", "program": "our DFT code", "energy_above_hull_meV_per_atom": 0, "magnetic_order": "none"}, "notes_on_the_results": {"notes": ["Charges from +1 to −1 were calculated, in a supercell of 84 atoms whose images lie 9.7 Å apart. There, at one mean-value k-point, away from Γ, VASP relaxed twelve defect structures with PBEsol, and then, with r²SCAN, the best at each charge that the defect held. A relaxation stops, often at its first step in the second functional, once it is predicted to gain under 4 meV more in the first or 8 meV in the second, and that gain is counted. One that runs out of steps may have up to 50 meV left. The size correction (after Kumagai and Oba) uses a static permittivity of 7.9 to 10.5 by axis. Of three sites it is on the one that is lowest at a charge of +1, by 0.74 and 0.74 eV in PBEsol. Its other charges were started only there, and on another site its levels may differ. Of the five sites that O has, only three were calculated.", "VASP then ran DD-RSH-CAM on three of the defect's structures and on the perfect cell, with the atoms held. Those are the states that were stable in r²SCAN or might become so, and the hybrid hasn't tested any other charge. The valence-band top is the perfect cell's highest level, moved by r²SCAN's step from its k-point to the true top, and the gap of 5.9 eV is DD-RSH-CAM's by our DFT code. DD-RSH-CAM's share of exact exchange falls from 100% at short range to 30% at long range, which is the inverse of the crystal's electronic permittivity, and is half way between at 0.3 Å.", "As the Fermi level rises through the gap, the defect's charge goes from +1 to −1. (+1/−1) lies 5.21 eV above the valence-band top and 0.70 eV below the conduction-band bottom. It takes more than one electron at once, but there the charge 0 lies 0.06 eV higher, so near that a negative U isn't shown.", "Counting from the valence-band top, the study from r²SCAN's energies, in HSE06's gap of 3.8 eV, has (+1/0) at 3.10 eV. That puts (+1/0) 0.67 eV below HSE06's conduction-band bottom. That study's energy at a charge of 0 isn't plain r²SCAN's, whose self-interaction tends to spread a carrier. The trapped electron's energy is taken from its orbital, as calculated in the same structure without that carrier. Not all of that study's levels are settled.", "At a charge of +1, it has 2 As at 1.97 Å, where O had 2 As at 1.79 Å. At a charge of −1, it has 1 As at 1.78 Å, where O had 2 As at 1.79 Å (of which 1 As is now 2.39 Å away), and lies 0.4 Å off the site, and one O atom has moved 0.9 Å away from the defect's site.", "At a charge of −1, DD-RSH-CAM leaves a force of 1.5 eV/Å, net of any in the perfect cell, on an atom, so that state might gain up to some tenths of an eV by relaxing. With self-interaction taken out, the study in r²SCAN traps an electron 0.67 eV from the conduction-band bottom, at a charge of 0. Methods can differ by half an eV or more on such a carrier, even on one structure.", "At a charge of −1 the extra electrons spread widely from each of the search's usual starting structures that settled in PBEsol, whose conduction band lies too low. So three distorted starting structures were relaxed again at a k-point where that band lies 0.84 eV higher. The lowest structure that kept those electrons localised was relaxed in r²SCAN at the usual k-point, and kept them there too.", "No starting structure put a second electron into the first one's distortion, so a state with two may lie lower than any here, which would deepen its level or add one."]}, "run_times": {"this_property": ["Our DFT code, r²SCAN DFPT permittivity and Born charges with their ground state (28 atoms, 54 k-points, further k-points of its own for the field's response): 74 s on 16 vCPUs (AMD EPYC).", "Our DFT code, RPA@r²SCAN dielectric matrix at one q-point with its ground state (28 atoms, 2 k-points, 1,429 empty bands, 150 eV screening cutoff): 36 s on 16 vCPUs (AMD EPYC).", "Our DFT code, DD-RSH-CAM single point (28 atoms, 45 k-points): 5.6 min on 16 vCPUs (AMD EPYC).", "Our DFT code, r²SCAN single point (28 atoms, 45 k-points): 20 s on 4 vCPUs (Intel Xeon).", "Our DFT code, HSE06 single point (28 atoms, 45 k-points): 86 s on 16 vCPUs (AMD EPYC).", "Our DFT code, r²SCAN single point with band energies (28 atoms, 72 k-points, bands at 4 k-points): 37 s on 4 vCPUs (Intel Xeon).", "Our DFT code, r²SCAN DFPT Γ-point phonons, permittivity and Born charges with their ground state (28 atoms, 54 k-points, further k-points of its own for the field's response): 2.8 min on 16 vCPUs (AMD EPYC).", "pydefect, finite-size charge corrections, 17 runs: 2 to 3 s each on 4 vCPUs (AMD EPYC), summing to 38 s.", "Its runs, timed or not, include those on the perfect crystal, and the semilocal search for the defect's structures."]}}